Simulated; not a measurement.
{"formula": "Mg2Si", "space_group": "Pnma", "property": "band gap", "method": {"name": "HSE06, without phonons or spin–orbit coupling", "program": "dft", "known_error": "In our tests HSE06 closed several narrow gaps, of up to 0.3 eV, and an optical one of 0.75 eV. A zero can also be false where the real crystal has a lower symmetry."}, "values": {"band_gap_eV": 0.0}, "measured": ["Measured on Mg2Si (cubic, Fm-3m): band gap 0.77 eV.", "Measured on Mg2Si (antifluorite, Fm-3m): band gap 0.77 eV (0 K)."], "structure": {"cell": {"a": 6.993, "b": 4.197, "c": 7.992}, "sites": [["Mg", "4c", 0.0315, 0.25, 0.1661], ["Mg", "4c", 0.1402, 0.25, 0.5612], ["Si", "4c", 0.253, 0.25, 0.8759]], "relaxed_in": "r²SCAN", "starting_structure": "a calculated one from the Open Quantum Materials Database"}, "ground_state": {"method": "r²SCAN", "program": "dft", "energy_above_hull_meV_per_atom": 89, "band_gap_eV": 0.0, "magnetic_order": "none"}, "notes_on_the_results": {"notes": ["The remaining notes are on the crystal's structure and ground state.", "The crystal lies 89 meV per atom above another structure of this formula, a measured one (COD 1537740) in space group Fm-3m."]}, "run_times": {"this_property": ["HSE06 single point with band energies (12 atoms, 72 k-points, bands at 4 k-points): 1.9 min on 16 vCPUs (Intel Xeon)."]}}